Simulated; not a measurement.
{"material": "amorphous SiO₂/largely crystalline HfO₂ with an oxide layer of 75% Gd and 25% Th", "family": "dipole layers between amorphous silica and largely crystalline hafnia", "design": {"dopant": "Gd", "codopant": "Th", "share": 25}, "added_cations_1e14_per_cm2": {"Gd": 5.44, "Th": 1.81}, "method": "Learned potentials made this structure. NEP89 quenched the two films, and PET-MAD relaxed them, and then, with every mass set to 25 u, melted the middle of the stack at 5000 K, held it at 3200 K for 4.5 ps, cooled it to 1400 K in 9 ps and then to 100 K, and relaxed it. r²SCAN in VASP at 420 eV (PAW, Γ point, dipole correction) then relaxed it for up to 12 steps, towards 0.12 eV/Å. Atoms tagged 0 stayed where the potentials put them, and those tagged 2 moved as one body. A threshold shift is the vacuum step of a blank, which is the same stack with a layer of HfO₂, less this stack's. The learned potential is poor for open 4f shells, so it melted Y in place of Gd, and only the DFT relaxation tells the two apart. There Gd is trivalent, with its 4f electrons held in the core, so their levels are left out of the gap. Our DFT code has no PAW file of Eu, Gd or Yb with 4f in the core, so VASP calculated these cells. The undoped ones are our DFT code's.", "check_against_measurements": "This method missed its check: for six elements, differences between mean shifts were 0.32 V off, where 0.25 was allowed and predicting no change gives 0.44. That supports a large change's direction, and not its size. The other quantities are unchecked. Measured with Gd alone, in other stacks: about −0.35 V from a cap of unknown dose, though +0.11 V without the gate's silicon overlayer (Caraveo-Frescas et al., Applied Physics Letters, 2012). No measured shift was compared for Th.", "limits": "There is no silicon channel, gate metal or fixed charge, and the layer was put at the interface by hand. The potentials have no explicit long-range electrostatics. PET-MAD's energies favour large dipoles more than r²SCAN's do, so it probably exaggerates differences between layers. The slab's free faces can set its gap. The melt's height is fixed by an assumed volume for each oxide, which the added thickness mostly repeats.", "note": "This is one small glass. Its step scatters from glass to glass by 0.6 to 1.2 V, depending on the layer, so only the mean of many is a prediction. A state's shares are of its weight inside VASP's PAW spheres, and another division would give other shares.", "zero_of_the_shifts": "The blank only adds HfO₂ to HfO₂, which should shift nothing, yet its vacuum step lies 0.26 ± 0.05 V from that of the stack with no layer, for an unknown cause. So the zero of these shifts is unsure by about that much, and those from the blank were mostly more negative than the measured ones.", "threshold_shift_of_all_cells_V": {"mean": -0.355, "standard_error": 0.073, "cells": 128, "mean_from_the_stack_with_no_layer": -0.09}, "r2SCAN": {"vacuum_step_hafnia_less_silica_eV": 0.354, "slab_gap_eV": 3.652, "highest_filled_state_shares": {"O": 0.91, "Si": 0.0, "Hf": 0.08, "Th": 0.0, "Gd": 0.01}, "lowest_empty_state_shares": {"O": 0.59, "Si": 0.39, "Hf": 0.0, "Th": 0.0, "Gd": 0.02}, "threshold_shift_V": -1.322, "largest_force_left_eV_per_angstrom": 0.132, "dopants": {"Gd": {"effective_coordination_number": 5.53, "oxygen_bond_angstrom": 2.302, "share_of_its_oxygens_on_Si": 0.35, "share_of_its_oxygens_on_Hf": 0.65}, "Th": {"effective_coordination_number": 5.81, "oxygen_bond_angstrom": 2.377, "share_of_its_oxygens_on_Si": 0.14, "share_of_its_oxygens_on_Hf": 0.71}}, "Si_O_Si_bridges": 42, "oxygens_on_one_Si": 11, "O_O_bonds": 0}, "structure_from_the_learned_potentials": {"cell_angstrom": [10.5, 10.5, 30.0], "elements": "O O O Si O O Si O O Si Si Si O O Si Si O Si O Si O Si Si Si O O Si O Si O O O Si Si O O Si O O Si O O Si O O O O O O O O O O Si O Si Si O O Si O O O O O O O O Si O O O O Hf Hf O O O O O O O O Hf Hf O O Hf O O O Hf O O O O Hf Hf O O O O Hf O Hf O O O Hf O Hf Hf O O O O O Hf Hf Hf O O O Hf Hf O O Hf O Hf O O O Hf O Hf O O O O Hf O Hf O O Th O Gd Gd O O Th Gd O O O Gd O Gd Gd O O O O O", "tags": "011011110011110001000010000011011101011110111101000011001110011110001010212112212221211212111111112222111222212212111221122122111222221121122211111111111111111111111", "positions_angstrom": [[9.99, 1.163, 5.612], [6.341, 0.823, 11.364], [4.316, 0.445, 15.965], [6.334, 0.602, 7.402], [0.038, 8.582, 9.536], [9.071, 2.634, 12.669], [9.923, 2.346, 14.032], [3.484, 2.704, 14.377], [8.33, 4.993, 8.104], [7.31, 4.896, 9.368], [10.258, 1.69, 9.5], [3.708, 7.913, 9.605], [0.314, 1.012, 13.733], [0.044, 2.971, 10.47], [10.016, 8.405, 7.992], [2.273, 7.023, 7.222], [2.165, 5.665, 6.324], [9.384, 3.614, 11.424], [5.89, 4.426, 8.688], [10.462, 2.546, 6.401], [2.137, 4.033, 8.393], [7.879, 7.685, 6.178], [4.978, 5.759, 11.042], [8.198, 4.75, 6.487], [9.816, 9.944, 7.491], [5.176, 10.099, 6.85], [4.969, 8.501, 7.072], [7.59, 0.715, 6.383], [0.468, 9.947, 13.331], [6.454, 5.976, 10.324], [8.616, 7.689, 7.616], [5.076, 5.312, 12.538], [0.245, 6.229, 11.81], [8.549, 8.473, 12.226], [2.608, 6.528, 8.747], [8.112, 4.016, 10.473], [9.007, 10.452, 6.166], [9.968, 4.882, 12.218], [3.748, 4.848, 10.342], [7.432, 0.266, 10.373], [9.487, 9.322, 13.266], [3.49, 7.952, 6.627], [6.18, 8.125, 14.356], [9.483, 7.264, 11.631], [8.829, 1.148, 10.01], [1.139, 9.668, 11.842], [8.546, 9.016, 5.415], [0.927, 0.647, 19.414], [6.987, 0.029, 8.766], [0.841, 7.789, 7.271], [8.214, 6.169, 5.644], [1.482, 3.083, 6.04], [4.207, 7.248, 10.951], [7.343, 2.798, 15.587], [6.249, 7.796, 6.334], [5.566, 3.624, 7.289], [2.323, 5.077, 9.631], [4.802, 8.848, 13.8], [0.939, 0.584, 9.682], [2.477, 4.132, 6.808], [10.492, 2.224, 7.984], [6.21, 2.423, 14.457], [8.048, 9.33, 10.95], [2.613, 9.051, 9.746], [1.357, 6.807, 12.771], [5.664, 2.043, 7.602], [4.088, 3.887, 6.661], [4.992, 8.235, 8.66], [1.118, 9.596, 10.233], [6.736, 4.058, 6.24], [1.065, 5.644, 10.443], [9.41, 3.754, 6.057], [3.582, 0.376, 22.572], [6.514, 0.192, 20.1], [2.169, 5.632, 23.056], [3.026, 5.542, 15.031], [4.848, 9.281, 20.378], [8.79, 2.134, 24.536], [8.792, 9.13, 24.537], [4.996, 5.634, 20.684], [1.054, 0.383, 22.771], [6.305, 3.884, 22.772], [0.732, 9.133, 24.583], [8.073, 3.879, 19.893], [10.086, 0.382, 24.163], [6.115, 10.436, 18.185], [3.009, 7.31, 18.855], [2.17, 9.132, 23.057], [6.135, 3.558, 19.385], [8.791, 5.634, 24.538], [10.012, 3.065, 19.622], [4.502, 3.737, 20.561], [4.233, 4.123, 16.673], [4.86, 1.503, 20.182], [7.672, 1.901, 20.88], [5.872, 6.649, 14.998], [1.145, 7.588, 19.947], [1.379, 2.648, 19.115], [8.834, 7.377, 22.579], [3.54, 9.13, 24.53], [8.834, 0.378, 22.58], [0.732, 2.133, 24.584], [9.693, 0.364, 20.496], [5.246, 6.756, 17.6], [2.17, 3.617, 15.594], [6.306, 0.385, 22.771], [3.581, 3.88, 22.573], [1.053, 3.882, 22.768], [4.834, 7.382, 24.158], [2.255, 6.12, 20.936], [7.422, 9.134, 23.064], [2.168, 2.134, 23.056], [7.472, 9.149, 21.022], [5.98, 2.133, 24.585], [7.714, 5.592, 20.921], [8.453, 0.143, 19.089], [10.088, 8.895, 20.563], [4.833, 0.382, 24.157], [10.086, 3.882, 24.162], [7.059, 6.11, 16.9], [9.987, 10.3, 16.497], [1.055, 7.382, 22.77], [6.307, 7.384, 22.773], [3.354, 6.069, 17.115], [4.834, 3.882, 24.157], [5.98, 5.632, 24.585], [1.873, 2.201, 17.142], [4.067, 7.306, 20.573], [8.259, 4.934, 18.136], [7.42, 2.134, 23.063], [3.539, 2.131, 24.527], [3.541, 5.634, 24.528], [0.734, 5.631, 24.583], [10.086, 7.382, 24.162], [2.306, 8.998, 20.956], [8.467, 7.424, 20.372], [3.583, 7.378, 22.572], [2.354, 2.078, 20.915], [10.097, 6.336, 19.756], [8.831, 3.881, 22.58], [7.421, 5.633, 23.065], [5.98, 9.135, 24.584], [3.221, 0.219, 20.345], [0.648, 8.089, 18.002], [0.488, 3.437, 14.583], [1.456, 9.975, 16.838], [7.298, 8.018, 13.169], [4.787, 9.036, 17.19], [5.097, 4.486, 14.478], [3.298, 10.488, 18.363], [1.523, 5.036, 17.189], [4.781, 2.046, 17.618], [10.13, 6.118, 17.539], [3.226, 3.662, 19.103], [3.031, 7.936, 16.246], [1.514, 9.339, 14.42], [4.804, 0.892, 13.934], [8.636, 7.106, 16.301], [2.908, 7.563, 14.025], [8.195, 9.41, 17.176], [6.575, 9.037, 15.682], [7.134, 4.428, 15.66], [6.886, 2.154, 16.976], [7.672, 7.7, 18.598], [8.796, 2.219, 15.19]]}, "structure_after_r2SCAN": {"cell_angstrom": [10.5, 10.5, 30.0], "elements": "O O O Si O O Si O O Si Si Si O O Si Si O Si O Si O Si Si Si O O Si O Si O O O Si Si O O Si O O Si O O Si O O O O O O O O O O Si O Si Si O O Si O O O O O O O O Si O O O O Hf Hf O O O O O O O O Hf Hf O O Hf O O O Hf O O O O Hf Hf O O O O Hf O Hf O O O Hf O Hf Hf O O O O O Hf Hf Hf O O O Hf Hf O O Hf O Hf O O O Hf O Hf O O O O Hf O Hf O O Th O Gd Gd O O Th Gd O O O Gd O Gd Gd O O O O O", "tags": "011011110011110001000010000011011101011110111101000011001110011110001010212112212221211212111111112222111222212212111221122122111222221121122211111111111111111111111", "positions_angstrom": [[9.99, 1.163, 5.612], [6.43, 0.61, 11.425], [4.663, -0.064, 15.684], [6.334, 0.602, 7.402], [0.062, 8.591, 9.495], [9.223, 2.439, 12.565], [10.256, 2.079, 13.804], [3.86, 2.263, 13.992], [8.33, 4.993, 8.104], [7.31, 4.896, 9.368], [10.27, 1.682, 9.494], [3.683, 7.922, 9.549], [0.608, 0.762, 13.4], [0.026, 3.003, 10.392], [10.016, 8.405, 7.992], [2.273, 7.023, 7.222], [2.165, 5.665, 6.324], [9.374, 3.551, 11.407], [5.89, 4.426, 8.688], [10.462, 2.546, 6.401], [2.137, 4.033, 8.393], [7.879, 7.685, 6.178], [4.995, 5.821, 10.995], [8.198, 4.75, 6.487], [9.816, 9.944, 7.491], [5.176, 10.099, 6.85], [4.969, 8.501, 7.072], [7.59, 0.715, 6.383], [0.769, 9.666, 13.204], [6.472, 6.019, 10.283], [8.616, 7.689, 7.616], [5.003, 5.442, 12.504], [0.315, 6.077, 11.809], [8.776, 8.303, 12.081], [2.608, 6.528, 8.747], [8.057, 3.972, 10.489], [9.007, 10.452, 6.166], [9.915, 4.808, 12.228], [3.835, 4.858, 10.263], [7.519, 0.16, 10.361], [9.759, 9.069, 13.135], [3.49, 7.952, 6.627], [6.476, 7.7, 14.146], [9.662, 7.139, 11.373], [8.84, 1.121, 9.978], [1.38, 9.412, 11.688], [8.546, 9.016, 5.415], [1.242, 0.095, 18.963], [6.987, 0.029, 8.766], [0.841, 7.789, 7.271], [8.214, 6.169, 5.644], [1.482, 3.083, 6.04], [4.143, 7.277, 10.914], [7.754, 2.392, 15.376], [6.249, 7.796, 6.334], [5.566, 3.624, 7.289], [2.38, 5.046, 9.625], [5.162, 8.453, 13.515], [0.955, 0.597, 9.703], [2.477, 4.132, 6.808], [10.492, 2.224, 7.984], [6.592, 1.909, 14.313], [8.211, 9.252, 10.88], [2.635, 9.098, 9.475], [1.404, 6.588, 12.811], [5.664, 2.043, 7.602], [4.088, 3.887, 6.661], [4.992, 8.235, 8.66], [1.188, 9.576, 10.128], [6.736, 4.058, 6.24], [1.125, 5.51, 10.453], [9.41, 3.754, 6.057], [4.066, -0.28, 22.171], [7.014, -0.399, 19.728], [2.654, 4.976, 22.656], [3.361, 5.041, 14.73], [5.321, 8.629, 19.836], [9.274, 1.478, 24.136], [9.276, 8.474, 24.137], [5.433, 5.003, 20.334], [1.539, -0.273, 22.371], [6.79, 3.228, 22.371], [1.217, 8.477, 24.183], [8.543, 3.288, 19.452], [10.57, -0.274, 23.763], [6.574, 10.022, 17.823], [3.405, 6.757, 18.473], [2.655, 8.476, 22.656], [6.606, 2.955, 19.092], [9.275, 4.978, 24.138], [10.507, 2.646, 19.118], [4.987, 3.098, 20.215], [4.644, 3.627, 16.281], [5.374, 0.885, 19.946], [8.235, 1.246, 20.473], [6.194, 6.213, 14.767], [1.583, 6.998, 19.554], [1.819, 2.047, 18.712], [9.318, 6.721, 22.178], [4.025, 8.474, 24.129], [9.318, -0.278, 22.18], [1.216, 1.477, 24.184], [10.135, -0.295, 20.128], [5.644, 6.164, 17.375], [2.576, 3.13, 15.274], [6.791, -0.271, 22.37], [4.065, 3.224, 22.173], [1.537, 3.226, 22.368], [5.318, 6.726, 23.758], [2.714, 5.509, 20.526], [7.906, 8.478, 22.664], [2.653, 1.478, 22.656], [7.934, 8.516, 20.634], [6.464, 1.477, 24.184], [8.197, 4.965, 20.527], [8.916, -0.534, 18.714], [10.549, 8.258, 20.22], [5.318, -0.274, 23.756], [10.57, 3.226, 23.762], [7.47, 5.642, 16.611], [10.457, 9.806, 16.002], [1.54, 6.726, 22.37], [6.791, 6.728, 22.373], [3.776, 5.553, 16.762], [5.318, 3.226, 23.757], [6.465, 4.976, 24.185], [2.272, 1.655, 16.728], [4.505, 6.655, 20.168], [8.657, 4.407, 17.75], [7.905, 1.478, 22.663], [4.023, 1.475, 24.126], [4.025, 4.978, 24.128], [1.218, 4.975, 24.182], [10.57, 6.726, 23.762], [2.79, 8.386, 20.567], [8.926, 6.796, 19.989], [4.067, 6.722, 22.171], [2.766, 1.407, 20.538], [10.546, 5.755, 19.34], [9.315, 3.225, 22.18], [7.905, 4.977, 22.665], [6.464, 8.479, 24.184], [3.745, -0.379, 20.035], [1.025, 7.571, 17.63], [0.864, 3.162, 14.266], [1.925, 9.514, 16.525], [7.597, 7.665, 12.966], [5.212, 8.474, 17.105], [5.468, 4.028, 14.164], [3.722, 10.037, 18.066], [2.02, 4.456, 16.924], [5.229, 1.499, 17.236], [10.571, 5.55, 17.109], [3.731, 2.936, 18.738], [3.472, 7.446, 15.931], [1.936, 9.067, 14.15], [5.177, 0.414, 13.58], [9.029, 6.599, 15.903], [3.322, 7.077, 13.732], [8.716, 8.84, 16.76], [6.913, 8.565, 15.464], [7.527, 4.016, 15.291], [7.382, 1.826, 16.814], [8.09, 7.089, 18.228], [9.237, 1.864, 15.03]]}, "run_times": ["melt and quench of 2 cells with the learned potential PET-MAD, 64 runs (165 atoms): 2,091 to 6,829 s each on 4 vCPUs (AMD EPYC, Intel Xeon).", "r²SCAN relaxation in VASP, 128 runs (165 atoms): 1,042 to 4,880 s each on 16 vCPUs (AMD EPYC, Intel Xeon).", "HSE06 single point in VASP, 4 runs (165 atoms): 1,781 to 2,546 s each on 16 vCPUs (AMD EPYC)."]}